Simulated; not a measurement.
{"formula": "RbTaMoO6", "space_group": "Imma", "property": "band gap under pressure", "method": {"name": "r²SCAN, from cells of slightly less and more volume with the shape and atoms relaxed, at 0 K", "program": "dft", "known_error": "In our tests of r²SCAN on nine mostly stiff crystals without moments, the gap's dE/d ln V was on average 1.0 eV from the measured one and its dE/dP 7 meV per GPa, though a soft crystal's error per GPa can be many times that."}, "notes": ["The slopes leave out spin–orbit coupling, which can change them.", "The remaining notes are on the crystal's structure and ground state.", "The gap in r²SCAN is typically 20 to 30% too narrow, by our tests."], "caution": "Some of these results are doubtful; see the notes after them.", "structure": {"cell": {"a": 7.284, "b": 7.346, "c": 10.365}, "sites": [["Rb", "4e", 0, 0.25, 0.6336], ["Ta", "4a", 0, 0, 0], ["Mo", "4c", 0.25, 0.25, 0.25], ["O", "4e", 0, 0.25, 0.3071], ["O", "4e", 0, 0.25, 0.9344], ["O", "16j", 0.1902, 0.0679, 0.1276]], "relaxed_in": "r²SCAN", "starting_structure": "a calculated one from the Alexandria database"}, "values": {"gap_slope_with_pressure_meV_per_GPa": null, "gap_slope_with_log_volume_eV": null, "least_direct_gap_slope_with_log_volume_eV": -1.07, "hydrostatic_bulk_modulus_GPa": 122}, "ground_state": {"method": "r²SCAN", "program": "dft", "energy_above_hull_meV_per_atom": 31, "band_gap_eV": 2.57, "band_gap_with_spin_orbit_eV": 2.54, "magnetic_order": "none"}, "notes_on_the_results": {"notes": ["With 2% less and more volume (steps of 0.02 in ln V), and the shape and atoms relaxed, the pressure changes by +2.50 and −2.37 GPa, which is a bulk modulus of 122 GPa. Each 1% of volume changes a by 0.31%, b by 0.35% and c by 0.34%.", "The r²SCAN gap changes by +12 meV when squeezed and by −23 meV when stretched. Those make no single slope. The squeezed side alone gives a dE/d ln V of −0.58 eV and the stretched side −1.13, and neither counts as a result.", "The least direct gap changes by +20 meV when squeezed and by −23 meV when stretched, so its dE/d ln V is −1.07 eV and its dE/dP is 8.8 meV per GPa.", "The remaining notes are on the crystal's structure and ground state.", "The crystal lies 31 meV per atom above another structure of this formula, one from our own calculations in space group Ima2."]}, "run_times": {"this_property": ["r²SCAN relaxation in a fixed cell, 6 runs (18 atoms, 5×5×5 k-mesh): from 7 s (2 steps) to 19 s (5 steps) on 16 vCPUs (Intel Xeon), summing to 78 s.", "r²SCAN single point with band energies, 3 runs (18 atoms, bands at 38 k-points): from 5 s (48 k-points) to 7 s (45 k-points) on 16 vCPUs, summing to 18 s.", "Together these used 26 vCPU-minutes."]}}